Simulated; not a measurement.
{"formula": "LaTaN3", "space_group": "P2_1/c", "property": "relaxed structure and formation energy", "method": {"name": "r²SCAN", "program": "dft", "known_error": "On compounds other than oxides and halides in our tests, it missed measured formation enthalpies by 0.06 eV per atom and volumes by 1.6% on average. Its competing phases and elements may have used any of our builds. Put on one zero, their energies agreed within 0.13 meV per atom in nine of ten, but about one magnetic run in fifty ended in another state."}, "notes": ["A learned potential took the relaxation's first steps, and DFT finished it. No distortion of lower symmetry was looked for, except any that an order of spins or orbitals brings, so the crystal may be unstable against one.", "The values with spin–orbit coupling rest on a further run, with no atom moved. All the others leave it out.", "The hull is built from a list of measured and predicted phases of these elements, in the same method. Most of those were relaxed by a learned potential and then loosely by DFT, which in a few left the potential's cell as it was.", "In our tests the cohesive energies of 22 transition metals missed by 0.4 eV per atom on average, and a compound carries its elements' errors in proportion.", "A label such as N1 counts that element's sites, in the structure's order.", "The formation energy is relative to double hcp La, bcc Ta and N₂ molecules.", "Our list of phases has no other structure of this formula, so none was compared.", "The relaxed crystal is itself among the listed phases, one from the Materials Project."], "structure": {"cell": {"a": 7.078, "b": 5.73, "c": 8.297, "beta": 125.66}, "sites": [["La", "4e", 0.2395, 0.2458, 0.1222], ["Ta", "4e", 0.2282, 0.7238, 0.3587], ["N", "4e", 0.0596, 0.0338, 0.2883], ["N", "4e", 0.27, 0.7384, 0.637], ["N", "4e", 0.4209, 0.1, 0.9617]], "relaxed_in": "r²SCAN", "before_relaxation": {"source": "a calculated one from the Materials Project", "space_group": "P2_1/c", "cell": {"a": 7.116, "b": 5.763, "c": 8.333, "beta": 125.66}, "sites": [["La", "4e", 0.2392, 0.2445, 0.1227], ["Ta", "4e", 0.228, 0.7256, 0.3588], ["N", "4e", 0.0615, 0.0367, 0.2914], ["N", "4e", 0.2694, 0.7342, 0.6367], ["N", "4e", 0.4209, 0.0993, 0.9621]]}}, "values": {"formation_energy_eV_per_atom": -1.373, "energy_above_hull_meV_per_atom": 59, "cohesive_energy_eV_per_atom": 6.62, "band_gap_eV": 0.76, "gap_is_direct": false, "least_direct_gap_eV": 0.86, "density_g_per_cm3": 8.79, "volume_Å3_per_atom": 13.67, "magnetic_order": "none", "formation_energy_with_spin_orbit_eV_per_atom": -1.371, "band_gap_with_spin_orbit_eV": 0.75, "least_direct_gap_with_spin_orbit_eV": 0.86, "dimensions_of_bonding": 3, "is_polar": false, "nearest_neighbours_Å": {"N–N": 1.46, "Ta–N": 1.98, "La–N": 2.47}, "neighbours": {"La": "12 N at 2.47 to 3.48 Å, 8 Ta at 3.39 to 3.72 Å and 2 La at 3.94 and 4.01 Å", "Ta": "6 N at 1.98 to 2.16 Å and 8 La at 3.39 to 3.72 Å", "N1": "2 Ta at 1.98 and 2.03 Å (152° apart) and 4 La (2 at 2.60 to 2.65 and 2 at 3.10 to 3.20 Å)", "N2": "2 Ta at 2.04 and 2.15 Å (166° apart) and 4 La at 2.78 to 2.96 Å", "N3": "1 N at 1.46 Å, 2 Ta at 2.14 and 2.16 Å and 2 La at 2.47 and 2.48 Å"}, "shortest_distances_of_other_pairs_Å": {"Ta–Ta": 3.89}, "lowest_mixture_of_other_formulas": [{"formula": "La3Ta2N6", "space_group": "I4/mmm", "share_of_atoms": 0.733, "formation_energy_eV_per_atom": -1.643, "structure_is_from": "the Materials Project"}, {"formula": "Ta3N5", "space_group": "Cmcm", "share_of_atoms": 0.178, "formation_energy_eV_per_atom": -1.274, "structure_is_from": "the Materials Project"}, {"formula": "N2", "space_group": "Pa-3", "share_of_atoms": 0.089, "formation_energy_eV_per_atom": -0.016, "structure_is_from": "the Materials Project"}], "energy_above_that_mixture_meV_per_atom": 59}, "notes_on_the_results": {"notes": ["Through its 12 N, La shares faces with 6 La and 6 Ta, edges with 2 La and 2 Ta, and corners with 8 La. Through its 6 N, Ta shares faces with 6 La, edges with 2 La and 1 Ta, and corners with 4 Ta (Ta–N–Ta 152 to 166°).", "No moments survive from a start with parallel spins.", "The band gap is indirect, from the zone-boundary point k = (0.5, 0, 0) to Γ. The least direct gap lies at the zone-boundary point k = (0.5, 0, 0). Here k is in the reciprocal axes of the conventional cell.", "At its size, the gap in r²SCAN is typically 20 to 40% too narrow, by our tests, and can be under half the real one."]}, "run_times": {"relaxation_and_ground_state": ["The learned potential PET-MAD, first guess at the structure, which DFT may not use (20 atoms): 11 s on 4 vCPUs (AMD EPYC).", "r²SCAN single point, 2 runs (20 atoms): 8 s (48 k-points) and 41 s (36 k-points, spin-polarised) on 4 vCPUs (AMD EPYC).", "r²SCAN single point (20 atoms, 192 k-points): 11 s on 16 vCPUs (AMD EPYC).", "r²SCAN relaxation (20 atoms, 64 k-points, 12 steps): 78 s on 4 vCPUs (Intel Xeon 6975P-C).", "r²SCAN relaxation (20 atoms, 160 k-points, 2 steps): 12 s on 16 vCPUs (AMD EPYC).", "r²SCAN single point with band energies, 2 runs (20 atoms, 90 k-points): 23 s (bands at 10 k-points) and 58 s (bands at 153 k-points) on 4 vCPUs (Intel Xeon).", "r²SCAN+SOC single point with band energies (20 atoms, 48 k-points, bands at 13 k-points): 41 s on 4 vCPUs (AMD EPYC 9R45).", "Together these used 23 vCPU-minutes."]}}